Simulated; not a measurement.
{"formula": "Mn2GaGe", "space_group": "I4mm", "property": "relaxed structure and formation energy", "method": {"name": "r²SCAN", "program": "dft", "known_error": "On magnetic metals in our tests, it missed measured formation enthalpies by 0.08 eV per atom and volumes by 2% on average. Its competing phases and elements may have used one too. Put on one zero, their energies agreed within 0.13 meV per atom in nine of ten, but about one magnetic run in fifty ended in another state."}, "notes": ["A learned potential took the relaxation's first steps, and DFT finished it. No distortion of lower symmetry was looked for, except any that an order of spins or orbitals brings, so the crystal may be unstable against one.", "The hull is built from a list of measured and predicted phases of these elements, in the same method. Most of those were relaxed by a learned potential and then loosely by DFT, which in a few left the potential's cell as it was.", "In our tests the cohesive energies of 22 transition metals missed by 0.4 eV per atom on average, and a compound carries its elements' errors in proportion.", "The states at the Fermi level are averaged over about 0.1 eV.", "A label such as Mn1 counts that element's sites, in the structure's order.", "Our list of phases has no other structure of this formula, so none was compared.", "r²SCAN can give a metal moments that are too large, or that the real one lacks, and can choose the wrong order.", "r²SCAN's large moments on Mn made several metals' volumes over 5% too large in our tests."], "structure": {"cell": {"a": 2.894, "c": 14.995}, "sites": [["Mn", "2a", 0, 0, 0], ["Mn", "2a", 0, 0, 0.3879], ["Ga", "2a", 0, 0, 0.6105], ["Ge", "2a", 0, 0, 0.7773]], "relaxed_in": "r²SCAN", "before_relaxation": {"source": "a calculated one from the Open Quantum Materials Database", "space_group": "I4mm", "cell": {"a": 2.75, "c": 14.421}, "sites": [["Mn", "2a", 0, 0, 0], ["Mn", "2a", 0, 0, 0.4053], ["Ga", "2a", 0, 0, 0.616], ["Ge", "2a", 0, 0, 0.7919]]}}, "values": {"formation_energy_eV_per_atom": -0.107, "energy_above_hull_meV_per_atom": 88, "cohesive_energy_eV_per_atom": 3.4, "band_gap_eV": 0.0, "states_at_fermi_level_per_eV_per_atom": 0.32, "unenhanced_sommerfeld_coefficient_mJ_per_K2_per_mol_of_atoms": 0.75, "density_g_per_cm3": 6.67, "volume_Å3_per_atom": 15.69, "magnetic_order": "ferrimagnetic", "kind_of_order_is_decided_in_this_method": true, "net_moment_μB_per_formula_unit": 0.04, "dimensions_of_bonding": 3, "is_polar": true, "nearest_neighbours_Å": {"Ga–Ge": 2.5, "Mn–Ga": 2.63, "Mn–Ge": 2.63}, "neighbours": {"Mn1": "4 Ga at 2.63 Å and 8 Mn (4 at 2.65 and 4 at 2.89 Å) [cuboctahedron]", "Mn2": "4 Ge at 2.63 Å and 8 Mn (4 at 2.65 and 4 at 2.89 Å) [cuboctahedron]", "Ga": "1 Ge at 2.50 Å, 4 Mn at 2.63 Å and 4 Ga at 2.89 Å", "Ge": "1 Ga at 2.50 Å, 4 Mn at 2.63 Å and 4 Ge at 2.89 Å"}, "lowest_mixture_of_other_formulas": [{"formula": "MnGa", "space_group": "P4/mmm", "share_of_atoms": 0.5, "formation_energy_eV_per_atom": -0.236, "structure_is_from": "the Materials Project"}, {"formula": "Mn5Ge3", "space_group": "P6_3/mcm", "share_of_atoms": 0.4, "formation_energy_eV_per_atom": -0.193, "structure_is_from": "the Materials Project"}, {"formula": "Ge", "share_of_atoms": 0.1}], "energy_above_that_mixture_meV_per_atom": 88}, "notes_on_the_results": {"notes": ["The formation energy is relative to antiferromagnetic δ-Mn (lower in r²SCAN than its usual form), α-Ga and diamond Ge.", "The relaxed crystal is itself among the listed phases, one from OQMD.", "Its opposed Mn moments are equal, as in an antiferromagnet, and it counts as ferrimagnetic only because no symmetry relates their sites."]}, "run_times": {"relaxation_and_ground_state": ["The learned potential PET-OMat, first guess at the structure, which DFT may not use (4 atoms): 10 s on 4 vCPUs (AMD EPYC).", "r²SCAN single point (4 atoms, 243 k-points, spin-polarised): 2.4 min on 4 vCPUs (AMD EPYC 7R43).", "r²SCAN relaxation, 3 runs (spin-polarised): from 32 s (4 atoms, 675 k-points, 10 steps) to 96 s (4 atoms, 3,456 k-points, 6 steps) on 4 vCPUs, summing to 3.1 min.", "r²SCAN single point, 13 runs (spin-polarised): from 6 s (4 atoms, 675 k-points, light settings) to 3.8 min (16 atoms, 200 k-points, light settings) on 4 vCPUs, summing to 7.6 min.", "r²SCAN single point with band energies (4 atoms, 3,456 k-points, bands at 312 k-points, spin-polarised): 47 s on 4 vCPUs (Intel Xeon 6975P-C).", "Together these used 56 vCPU-minutes."]}}